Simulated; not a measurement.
{"formula": "La2RuIr3Si4", "space_group": "P-4m2", "property": "electric field gradients and quadrupole couplings", "method": {"name": "r²SCAN", "program": "dft", "known_error": "These runs use's own PAW data, which differ from the ground state's."}, "notes": ["The gradients are for atoms at rest. Vzz is the tensor's principal value of largest size. A coupling is the size of eQVzz/h, for the isotope's tabulated quadrupole moment Q (Stone, IAEA, INDC(NDS)-0833, 2021). A site's number counts its element's sites in the structure's order.", "Spin–orbit coupling is left out, which can move the gradients at and beside Ir. In our tests it moved some heavy elements' by next to nothing, and Bi's in Bi₂Se₃ by over half."], "caution": "Some of these results are doubtful; see the notes after them.", "values": {"sites": {"La": {"Vzz_1e21_V_per_m2": 3.16, "asymmetry": 0.49, "isotope": "139La", "quadrupole_coupling_size_MHz": 15.8, "highest_NQR_line_MHz": 3.29}, "Ru": {"Vzz_1e21_V_per_m2": 8.19, "asymmetry": 0.0, "isotope": "101Ru", "quadrupole_coupling_size_MHz": 91.1, "highest_NQR_line_MHz": 27.3}, "Ir1": {"Vzz_1e21_V_per_m2": 27.6, "asymmetry": 0.0, "Vzz_axis": "along c", "isotope": "191Ir", "quadrupole_coupling_size_MHz": 545, "highest_NQR_line_MHz": 273}, "Ir2": {"Vzz_1e21_V_per_m2": -5.98, "asymmetry": 0.29, "Vzz_axis": "along c (towards a neighbouring Si)", "isotope": "191Ir", "quadrupole_coupling_size_MHz": 118, "highest_NQR_line_MHz": 59.8}, "Si1": {"Vzz_1e21_V_per_m2": -2.24, "asymmetry": 0.0}, "Si2": {"Vzz_1e21_V_per_m2": -2.21, "asymmetry": 0.0}, "Si3": {"Vzz_1e21_V_per_m2": -1.14, "asymmetry": 0.43}}}, "structure": {"cell": {"a": 4.241, "c": 9.792}, "sites": [["La", "2g", 0, 0.5, 0.2523], ["Ru", "1a", 0, 0, 0], ["Ir", "1b", 0.5, 0.5, 0], ["Ir", "2g", 0, 0.5, 0.6256], ["Si", "1c", 0.5, 0.5, 0.5], ["Si", "1d", 0, 0, 0.5], ["Si", "2g", 0, 0.5, 0.8789]], "relaxed_in": "r²SCAN", "starting_structure": "a calculated one from the Alexandria database"}, "ground_state": {"method": "r²SCAN", "program": "dft", "energy_above_hull_meV_per_atom": 37, "magnetic_order": "none"}, "notes_on_the_results": {"notes": ["At Ir2, a coarser mesh of k-points changes the gradient by 6%.", "By Löwdin's projections in the DFT code, Ir1's d orbitals hold 8.09 electrons, and dxy + dx²−y² − (dxz + dyz)/2 − dz² is −0.21, with z along the axis of Vzz; Ir2's d orbitals hold 8.11 electrons, and dxy + dx²−y² − (dxz + dyz)/2 − dz² is −0.04, with z along the axis of Vzz. These counts move charge from anions to cations, so they compare only between sites with like neighbours, and to about 0.03 electron. A positive imbalance makes Vzz more positive, but uneven p orbitals, which aren't counted, often outweigh it.", "The gradient at Ir1 and Ir2 is less sure than the known error says.", "At La, Ru, Si1, Si2 and Si3, a coarser mesh of k-points may change the gradient by up to a quarter, or by 0.04 × 10²¹ V/m² where it is small.", "The remaining notes are on the crystal's structure and ground state.", "Another structure of this formula, one built by analogy with a form of Nd₂RuRh₃Si₄, in space group P-4m2 too but with its atoms arranged differently, lies 37 meV per atom below the crystal."]}, "run_times": {"this_property": ["r²SCAN single point with electric field gradients (10 atoms, 2,250 k-points): 3.1 min on 4 vCPUs (Intel Xeon).", "r²SCAN single point with electric field gradients on a coarser k-mesh as a check (10 atoms, 1,152 k-points): 95 s on 4 vCPUs (Intel Xeon).", "r²SCAN single point (10 atoms, 486 k-points): 45 s on 4 vCPUs (Intel Xeon).", "Together these used 22 vCPU-minutes."]}}